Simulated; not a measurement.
{"formula": "NbI5", "space_group": "P-1", "property": "relaxed structure and ground state", "method": {"name": "PBEsol", "program": "VASP 6.6.1", "in_general": "The crystal is relaxed with density functional theory in VASP, a plane-wave PAW code, using PBEsol, a GGA functional, with spin. DFT starts from a learned potential's guess (PET-MAD or PET-OMat) where that lies near the starting structure, and from the starting structure too where the guess goes far. A few collinear magnetic orders are tried wherever a moment survives, and the relaxation keeps the starting symmetry unless such an order lowers it. All this is at 0 K, for perfectly ordered crystals, without zero-point energy, spin–orbit coupling, a Hubbard U or long-range dispersion forces. VASP gives the energies, forces and stresses, and our own optimiser moves the atoms and the cell, with the stress corrected for the finite cutoff.", "caveats": ["Spin–orbit coupling, which is left out, may narrow this gap. In our tests on 207 iodides, pooled over methods from PBE and r²SCAN to hybrids and G₀W₀, it took 0.2 eV off the gap in the median, and up to 0.5."]}, "values": {"volume_Å3_per_atom": 37.21, "density_g_per_cm3": 5.41, "formation_energy_eV_per_atom": -0.416, "band_gap_eV": 0.64, "least_direct_gap_eV": 0.76, "magnetic_order": "none"}, "structure": {"cell": {"a": 6.996, "b": 7.526, "c": 10.197, "alpha": 108.95, "beta": 90.92, "gamma": 116.41}, "sites": [["Nb", "2i", 0.1066, 0.223, 0.2241], ["I", "2i", 0.0772, 0.8162, 0.5559], ["I", "2i", 0.1286, 0.6103, 0.8493], ["I", "2i", 0.2448, 0.1903, 0.9538], ["I", "2i", 0.3181, 0.0044, 0.2509], ["I", "2i", 0.462, 0.5951, 0.3362]], "relaxed_in": "PBEsol", "starting_structure": "a measured one from the Crystallography Open Database", "before_relaxation": {"space_group": "P-1", "cell": {"a": 6.977, "b": 7.591, "c": 10.322, "alpha": 109.07, "beta": 90.93, "gamma": 116.17}, "sites": [["Nb", "2i", 0.1066, 0.2243, 0.2242], ["I", "2i", 0.0781, 0.8134, 0.5585], ["I", "2i", 0.1271, 0.6116, 0.8508], ["I", "2i", 0.2483, 0.1893, 0.9545], ["I", "2i", 0.3154, 0.0051, 0.2512], ["I", "2i", 0.4618, 0.5921, 0.3364]]}}, "measured": ["Measured at an unlisted temperature: a = 6.977 Å, b = 7.591 Å, c = 10.322 Å, α = 109.07°, β = 90.93° and γ = 116.17° (Zeitschrift für Naturforschung B 35, 12, 1980; COD 7221145). The relaxed volume is 1.9% smaller. In the measured cell, the relaxed fractional coordinates put every atom within 0.05 Å of its measured place."], "notes_on_the_results": {"notes": ["Relaxed NbI₅: space group P-1, 12 atoms in the primitive cell, 37.21 Å³ per atom, 5.41 g/cm³", "Neighbours: Nb has 6 I at 2.64 to 2.91 Å [NbI₆ octahedron, uneven bonds, angles 80 to 103°]. I1 has 1 Nb at 2.64 Å. I2 has 1 Nb at 2.69 Å. I3 has 2 Nb at 2.90 and 2.91 Å (100° apart). I4 has 1 Nb at 2.72 Å. I5 has 1 Nb at 2.64 Å.", "The strongest bonds, judged by their lengths, form separate Nb₂I₁₀ groups, and the shortest contact between those is I–I at 3.85 Å.", "Formation energy: −0.416 eV per atom, from bcc Nb (space group Im-3m) and solid I₂ (space group Cmce).", "Magnetism: no moments survive from a start with parallel spins.", "Band gap (PBEsol): 0.64 eV, indirect, from Γ to a point near k = (0.33, 0.14, −0.34). The least direct gap is 0.76 eV, at Γ. Spin–orbit coupling, which is left out, may narrow this gap. In our tests on 207 iodides, pooled over methods from PBE and r²SCAN to hybrids and G₀W₀, it took 0.2 eV off the gap in the median, and up to 0.5. Here k is in the reciprocal axes of the conventional cell."]}, "run_times": {"this_calculation": ["VASP, PBEsol single point, 2 runs (12 atoms): 99 s (12 k-points, spin-polarised, light settings) and 3.5 min (64 k-points) on 16 vCPUs (AMD EPYC).", "The learned potential PET-OMat, finite-difference Hessian to precondition DFT's relaxation, 2 runs (12 atoms): 12 to 15 s each on 4 vCPUs (AMD EPYC).", "VASP, PBEsol relaxation, 2 runs (12 atoms): 5.8 min (60 k-points, 3 steps) and 5.8 min (24 k-points, 6 steps) on 16 vCPUs (AMD EPYC).", "VASP, PBEsol single point with band energies (12 atoms, 60 k-points, bands at 212 k-points): 8.8 min on 16 vCPUs (AMD EPYC).", "Together these used 6.8 vCPU-hours."]}}